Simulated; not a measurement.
{"formula": "Cd2ZnSe3", "space_group": "Imm2", "property": "point defect", "of": {"defect": "Cd on Zn's site"}, "method": {"name": "r²SCAN+rVV10 supercell at one k-point, searched from several starting structures in PBEsol, corrected for its size, and set against HSE06's band edges", "program": "VASP 6.6.1, with our DFT code for the band edges and the permittivity, and pydefect 0.10.1 for the correction", "known_error": "This sort of defect wasn't checked systematically, but donors' levels deeper than 0.1 eV were 0.4 eV from measured ones on average, and anion vacancies' 0.6 eV; formation energies were 0.5 eV off for Schottky and Frenkel pairs, nearly all in halides, and a like calculation of neutral oxygen vacancies was 0.8 eV off."}, "notes": ["Charges from +2 to −2 were calculated, in a supercell of 48 atoms whose images lie 10.3 Å apart. There, at one mean-value k-point, away from Γ, VASP relaxed 16 defect structures with PBEsol, and then, with r²SCAN+rVV10, the best at each charge that the defect held. A relaxation stops, often at its first step in the second functional, once it is predicted to gain under 4 meV more in the first or 8 meV in the second, and that gain is counted. One that runs out of steps may have up to 50 meV left. The size correction (after Kumagai and Oba) uses a static permittivity of 9.7 to 9.9 by axis.", "An electron that might trap itself beside it wasn't sought. Only the nearest neighbours are listed, so longer bonds may be left out.", "The remaining notes are on the crystal's structure and ground state.", "The gap in r²SCAN+rVV10 is typically 20 to 30% too narrow, by our tests."], "caution": "Some of these results are doubtful; see the notes after them.", "values": {"host_band_gap_eV": 1.71, "stable_charges": [0], "transition_levels": [], "formation_energy_with_fermi_level_at_valence_band_top_eV": {"0": 0.02}, "formation_energy_with_fermi_level_in_mid_gap_eV": 0.02, "growth_for_these_energies": {"favours_the_defect": "most", "chemical_potentials_from_elements_at_0_K_eV": {"Cd": 0.0, "Zn": -0.2}, "in_equilibrium_with": ["the phases into which the crystal would decompose, in its place", "solid CdSe from the Materials Project", "solid ZnSe from the Materials Project"]}}, "structure": {"cell": {"a": 4.179, "b": 12.61, "c": 5.976}, "sites": [["Cd", "4d", 0, 0.3367, 0], ["Zn", "2a", 0, 0, 0.0014], ["Se", "2b", 0, 0.5, 0.7237], ["Se", "4d", 0, 0.1586, 0.7676]], "relaxed_in": "r²SCAN+rVV10", "starting_structure": "a calculated one from the Alexandria database"}, "ground_state": {"method": "r²SCAN+rVV10", "program": "our DFT code", "energy_above_hull_meV_per_atom": 8, "magnetic_order": "none"}, "notes_on_the_results": {"notes": ["Aligned by the mean electrostatic potential, HSE06's valence-band top lies 0.29 eV below r²SCAN+rVV10's, and its conduction-band bottom 0.25 eV above r²SCAN+rVV10's, whose gap is 1.17 eV with the supercell's settings. Unless it is said below, a deep level stays put while those edges move, so its depth changes by that edge's shift.", "The defect is neutral at every Fermi level, with no level in the gap.", "At a charge of 0, it has 4 Se at 2.60 to 2.63 Å, where Zn had 4 Se at 2.44 to 2.48 Å.", "These energies put the crystal 8 meV per atom above its competing phases of other formulas, which is within the functional's error, so it is taken as level with them, which narrows the chemical potentials' range or fixes them.", "With the Fermi level at the valence-band top, the formation energy is 1.32 eV at a charge of +2. By these runs that charge is never stable, and in a larger cell the defect may not keep it."]}, "run_times": {"this_property": ["Our DFT code, r²SCAN single point, 2 runs (6 atoms): 7 s (64 k-points) and 7 s (243 k-points) on 4 vCPUs.", "Our DFT code, r²SCAN single point with band energies (6 atoms, 64 k-points, bands at 78 k-points): 6 s on 16 vCPUs (AMD EPYC).", "Our DFT code, r²SCAN single point with band energies, 2 runs (6 atoms, bands at 4 k-points): 8 s (64 k-points) and 11 s (135 k-points) on 4 vCPUs.", "Our DFT code, HSE06 single point (6 atoms, 135 k-points): 52 s on 16 vCPUs (AMD EPYC).", "Our DFT code, r²SCAN DFPT Γ-point phonons, permittivity and Born charges with their ground state (6 atoms, 144 k-points, 576-point k-mesh for the density and further k-points of its own for the field's response): 87 s on 16 vCPUs (AMD EPYC).", "pydefect, finite-size charge corrections, 16 runs: 2 to 4 s each on 4 vCPUs (AMD EPYC), summing to 48 s.", "Its runs, timed or not, include those on the perfect crystal, and any on an element, but not those behind its hull of competing phases."]}}